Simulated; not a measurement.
{"formula": "RbMgBO3", "space_group": "P2_13", "property": "effective masses", "method": {"name": "r²SCAN without spin–orbit coupling or phonons, as the bare bands' conductivity masses, averaged over each edge's carriers at 300 K", "program": "The DFT code and BoltzTraP2 26.3.1", "known_error": "We have no test on bands as narrow as its holes', whose masses depend strongly on the functional, and whose real carriers often hop as small polarons, while in our tests the electrons' masses of 12 semiconductors were 8% off HSE06's."}, "notes": ["The distance to the next band is the least at one k-point, among the states within 0.1 eV of the edge.", "Coordinates of k are in the reciprocal axes of the conventional cell.", "The remaining notes are on the crystal's structure and ground state.", "The gap in r²SCAN is typically 20 to 30% too narrow, by our tests."], "values": {"electron_mass_mₑ": 0.52, "electron_density_of_states_mass_mₑ": 0.51, "effective_density_of_conduction_states_at_300_K_per_cm3": 9.1e+18, "conduction_bottom_at": "Γ", "distance_to_the_next_conduction_band_eV": 1.62, "hole_mass_mₑ": 6.1, "hole_density_of_states_mass_mₑ": 20, "effective_density_of_valence_states_at_300_K_per_cm3": 2.2e+21, "valence_top_at": "near k = (0.23, 0.17, 0.17)", "distance_to_the_next_valence_band_eV": 0.0}, "structure": {"cell": {"a": 6.936}, "sites": [["Rb", "4a", 0.1079, 0.1079, 0.1079], ["Mg", "4a", 0.39, 0.39, 0.39], ["B", "4a", 0.8531, 0.8531, 0.8531], ["O", "12b", 0.0002, 0.347, 0.7797]], "relaxed_in": "r²SCAN", "starting_structure": "a calculated one from the Materials Project"}, "ground_state": {"method": "r²SCAN", "program": "dft", "energy_above_hull_meV_per_atom": 0, "magnetic_order": "none"}, "run_times": {"this_property": ["r²SCAN single point with band energies, 3 runs (24 atoms, 32 k-points): from 6 s (bands at 2 k-points) to 23 s (bands at 22 k-points) on 4 vCPUs (AMD EPYC), summing to 36 s.", "r²SCAN single point with band energies, 4 runs (24 atoms, 32 k-points): from 18 s (bands at 153 k-points) to 57 s (bands at 320 k-points) on 16 vCPUs (AMD EPYC), summing to 2.2 min.", "BoltzTraP2, band interpolation and Boltzmann transport (24 atoms, 7 bands, 276 irreducible k-points): 14 s on 4 vCPUs (AMD EPYC).", "Together these used 39 vCPU-minutes."]}}